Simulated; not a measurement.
{"formula": "Na2Tl2MnO6", "space_group": "C2/m", "property": "band gap", "method": {"name": "HSE06, without phonons or spin–orbit coupling, but for the values that name the coupling", "program": "dft", "known_error": "In our tests on 44 magnetic insulators of 3d metals, HSE06 missed the measured gap, mostly an edge of absorption, by 0.7 eV on average, and was usually too wide."}, "notes": ["Whether the gap is direct is judged in the zone of the magnetic cell, which is twice as large as the crystal's primitive cell and folds its bands.", "That is with the moments along c, and is only an estimate, since a magnet's band edges may be other states in the two methods.", "The remaining notes are on the crystal's structure and ground state.", "r²SCAN can choose the wrong magnetic order, or give one to a crystal that really has none."], "caution": "The crystal's structure or ground state is in some doubt; see the notes after the results.", "values": {"band_gap_eV": 2.45, "gap_type": "indirect", "least_direct_gap_eV": 2.56, "band_gap_with_spin_orbit_eV": 2.45}, "structure": {"cell": {"a": 5.655, "b": 9.542, "c": 5.775, "beta": 107.58}, "sites": [["Na", "4g", 0, 0.1592, 0], ["Tl", "4h", 0, 0.3359, 0.5], ["Mn", "2c", 0, 0, 0.5], ["O", "4i", 0.2184, 0, 0.3035], ["O", "8j", 0.2012, 0.146, 0.6996]], "relaxed_in": "r²SCAN", "starting_structure": "a calculated one from the Alexandria database"}, "ground_state": {"method": "r²SCAN", "program": "dft", "energy_above_hull_meV_per_atom": 76, "band_gap_eV": 1.52, "band_gap_with_spin_orbit_eV": 1.52, "magnetic_order": "antiferromagnetic"}, "notes_on_the_results": {"notes": ["Spin–orbit coupling doesn't change the gap in r²SCAN on this structure, and so is taken not to change HSE06's.", "The remaining notes are on the crystal's structure and ground state.", "A non-collinear magnetic order, of which none was calculated, is likely to be lower."]}, "run_times": {"this_property": ["HSE06 single point with band energies (22 atoms, 36 k-points, bands at 4 k-points, spin-polarised): 98 s on 16 vCPUs (Intel Xeon)."]}}